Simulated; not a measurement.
{"kind": "the pinning of a ferroelectric domain wall by a point defect", "material": "Hf₀.₅Zr₀.₅O₂ (ordered, in planes that alternate along c)", "phase": "the polar orthorhombic phase (Pca2₁), with its long axis a, its polar and spacer layers of oxygen stacked along b, and its polar axis c. Its non-polar parent is taken as the cubic fluorite", "condition": "on its own relaxed lattice", "wall": "180° wall on (010), with the tetragonal pattern kept and the polar layers in register", "domains": "B is A under the operation (−a,b,−c) about a cation's site of the cubic fluorite. The tetragonal pattern is the oxygen columns' alternating shift along a.", "route": "As the wall moves, each oxygen stays within its own tetrahedron of cations.", "defect": "La in place of Hf paired with a vacancy of O, with a charge of +1", "site": "at (0, 0, 0) and (0.25, −0.25, −0.25) of the non-polar parent's cell. The oxygen's site has 3 cation neighbours in A and 3 in B", "method": "Plane-wave PAW DFT at 0 K, with no applied field and no zero-point energy, in our DFT code, whose builds are named with the runs below. The main method is r²SCAN+rVV10, on whose forces the structures were relaxed. The periodic cell has 216 sites and two walls, and is 45 Å long. Its vectors are held at the clean cell's, midway through a step. The defect repeats every 7.3 Å along the wall, one to 53 Å², and every energy is for that area. A uniform background balances its charge, with no correction. Its images make a charged sheet, whose field can attract a wall that is more polarisable than a domain. One wall was put at 4 places, 5.0 Å apart. At each, the defect began on its own site, wherever the switching had carried that, and its diffusion wasn't searched. Deep in a domain the defect lies 13.3 Å or more from either wall. Each time DFT relaxed it, the learned potential PET-MAD then relaxed 11 shaken copies, and DFT tried the lowest other forms that it found, and those from the wall's other places, if any. PET-MAD also relaxed up to 21 starts each time with one nearby oxygen moved by about 1 Å. DFT tried up to three low forms from those, and any like forms from the other places, short of a hop, which lowered none of the structures. Switching carries one part of the defect along, and a wall that leaves it behind wasn't calculated. A wall's stated distance leaves out any slide or lean of under a fifth of a step. At its lowest place, the host's moves and any empty site count from a clean cell whose wall lies only about there, which can shift them by 0.1 Å or more. A climbing elastic band joins each place to the next. It began on the clean wall's path, and on another too where PET-MAD found a lower one from other orders of the moving rows. The values in r²SCAN, PBEsol, LDA and HSE06 are single points on the main method's structures, stretched to each one's own lattice, which tend to agree better than separate relaxations would. At this wall the LDA can favour the form halfway through a step, where it usually has no point. So its barriers, which count from a band's ends, can lie far under its highest climbs, as they did by 21 to 69% in three alloys that are rich in Zr. Our DFT code's energies are on a shifted 2×2×1 k-mesh, at a cutoff of 540 eV (510 in HSE06). Its search for lower electronic states was on for each of those points, which were closed shells, without spin.", "numerical_checks": "For 55 cases in AlN, GaN and ZnO, a cell of 1.5 or 2 times the area, with longer columns, changed 54 bindings by 0.012 eV on average (7% of their mean size, and 0.15 eV at most, though some under 0.04 eV rose by half or more), and one by 0.22 eV, or 46% (GaN's N vacancy with a charge of +3, which took another form in the wider cell). But the barrier through the defect, less the clean wall's, fell in 46 of the 47 that have one, on average by about 100% of its mean size, and in nine enough to change its sign. For three defects in PbTiO₃, at 2.25 times the area, those two changes were 27% and 87%. For six at HfO₂'s Pbca wall, at twice the area, they were 7% and 104%, and for a charged vacancy the second changed sign. At another of HfO₂'s (010) walls three bindings fell by 8 to 38%, most for a charged vacancy that had held the wall partway through a step. So barriers, and such bindings, hold only for the cell that is named. Other walls of fluorites, and the niobates, hadn't been compared so. In 16 cases VASP's bindings on the same structures differed by 4% on average. Three times as many shaken copies changed none of 15 defects in AlN, HfO₂ and PbTiO₃ by over 1 meV, but shakes can miss a lower form altogether. Only fluorites can have had such starts, and the method says if they did. ", "lab_check": "No measured wall energy, barrier or binding energy was found for HfO₂ or ZrO₂, so these values are unchecked. Of the first twelve 180° walls calculated in Hf₀.₅Zr₀.₅O₂, the main method's lowest is the one that is locally Pbca, which is the one that has been imaged (PMC8814215). That is a weak test, since earlier calculations agree. A preprint's line scans find more La at two of HfO₂'s walls than in the domains (arXiv:2603.15041), and our mark, set beforehand, was that La paired with a vacancy binds by over 0.05 eV at more than half of the walls. It does so at four of the six that were calculated, one of them by only 0.07 eV, and the other two give no binding, since the vacancy hops. That too is weak, as it tests only a sign, and our rule for telling a hop was settled after those runs.", "doubts": ["Some of these results are doubtful; see the notes after them."], "frame": "The wall lies in the xy plane, with the domain A above it and B below, and a step moves it upwards, so that B grows. From the non-polar parent, A's cations are shifted against its anions towards +x, and B's towards −x, and at a 90° wall both towards +z as well. A row is a line of atoms along x.", "clean_wall's_barrier_eV": {"r²SCAN+rVV10": 0.141, "r²SCAN": 0.158, "PBEsol": 0.127, "LDA": 0.08, "HSE06": 0.145}, "as_the_wall_passes": {"states": ["defect deep in A, after a hop", "wall 2.1 Å below the pair's middle, after a hop", "top of band 1", "wall 6.9 Å above the pair's middle", "defect deep in B"], "energies_eV": {"r²SCAN+rVV10": [0.0, -1.411, 0.195, 0.194, 0.238], "r²SCAN": [0.0, -1.294, 0.208, 0.21, 0.253], "PBEsol": [0.0, -1.333, 0.221, 0.219, 0.262], "LDA": [0.0, -1.489, 0.233, 0.238, 0.287], "HSE06": [0.0, -1.269, 0.275, 0.283, 0.332]}}, "in_r²SCAN+rVV10": {"clean_wall_energy_mJ_per_m2": 368, "single_domain": {"lattice_Å": {"a": 5.251, "b": 5.039, "c": 5.063}, "change_of_polarisation_as_the_wall_passes_by_Berry_phases_µC_per_cm2": 107.8}, "deep_in_A": {"note": "The defect has left its named site here."}, "deep_in_B": {"La in place of Hf": {"distances_to_the_nearest_counter_ions_Å": [2.26, 2.37, 2.38, 2.38, 2.42, 2.44, 2.8, 3.26], "Bader_charge": 2.11}, "a vacancy of O": {"distances_of_the_nearest_counter_ions_from_the_empty_site_Å": [1.85, 2.33, 2.33, 3.27]}, "from_the_first_part_to_the_second_Å": [-0.72, 0.74, -1.54], "furthest_move_of_a_host_atom": "O, by 0.36 Å"}, "at_the_lowest_of_the_wall's_places": {"note": "The defect has left its named site here."}}, "from_the_last_filled_level_to_the_first_empty_one_on_the_k-mesh_deep_in_A_deep_in_B_and_at_the_lowest_place_eV": {"about": "The charged sheet bends the bands across this cell, which can narrow these by 1 eV or more, and in a squat cell its images can widen them. So they're neither the crystal's gap nor a lone defect's level.", "r²SCAN+rVV10": [3.73, 3.1, 3.64], "HSE06": [4.79, 4.07, 4.72], "with_the_walls_and_no_defect": {"r²SCAN+rVV10": 4.5, "HSE06": 5.62}}, "structure_in_r²SCAN+rVV10": {"about": "The atoms within 3.9 Å of the first-named part of the defect at the lowest of the wall's places, in Å from it. It has hopped there, and a vacancy's centre is still its old site.", "atoms": ["La 0.000 0.000 0.000", "O -1.402 -1.303 1.311", "O 1.341 1.254 1.526", "O 1.211 -1.613 1.363", "O -1.327 1.413 1.495", "O 1.278 1.622 -1.343", "O -1.435 1.467 -1.380", "O 1.866 -1.164 -1.130", "O -1.432 -1.608 -1.287", "Zr 2.399 0.112 -2.572", "Zr 2.484 -0.222 2.552", "Zr 2.579 2.481 0.181", "Zr -2.633 2.488 0.182", "Hf -0.113 -2.533 2.629", "Zr -2.594 -0.177 2.585", "Hf -0.028 2.513 -2.677", "Zr 2.430 -2.763 0.182", "Hf -0.022 2.704 2.519", "O 0.683 -0.761 3.578", "Zr -2.484 -2.770 0.181", "Zr -2.755 0.015 -2.536", "Hf -0.197 -2.749 -2.550"]}, "notes_on_the_results": {"doubts": ["In 2 of the 5 states, which are marked below, an atom has entered the vacancy's cage of counter-ions or gone over halfway to its site, or lies over 1.8 Å off the clean wall's path. Their energies include that hop, so no binding, barrier or difference between the domains is given that would rest on them.", "At 2 of its places the flat wall was no minimum, and all or part of it moved with no barrier."]}, "run_times": ["r²SCAN+rVV10 relaxation of the unit cell in our DFT code, with starts or steps proposed by the learned potential PET-MAD, and its Berry phases (12 atoms): 55 s on 8 vCPUs (AMD EPYC).", "r²SCAN+rVV10 relaxations and elastic bands of a clean wall in our DFT code, with starts or steps proposed by the learned potential PET-MAD (108 atoms): 3,581 s on 8 vCPUs (AMD EPYC).", "r²SCAN+rVV10 single points in our DFT code, with a search for lower electronic states (108 atoms): 784 s on 8 vCPUs (AMD EPYC).", "r²SCAN+rVV10 relaxations and elastic bands of the clean wall in the defect's cell, in our DFT code, with starts or steps proposed by the learned potential PET-MAD (216 atoms): 1,965 s on 32 vCPUs (AMD EPYC).", "r²SCAN+rVV10 relaxations of the defect with the wall at one place, in our DFT code, with starts or steps proposed by the learned potential PET-MAD, 6 runs (215 atoms): 420 to 794 s each on 16 vCPUs (AMD EPYC).", "r²SCAN+rVV10 relaxations in our DFT code, where the defect's forms at the wall's places differed, from each other's (215 atoms): 1,131 s on 16 vCPUs (AMD EPYC).", "a search by the learned potential PET-MAD for forms of the defect with one anion moved far, and r²SCAN+rVV10 relaxations in our DFT code of any low ones, 6 runs: 270 to 1,131 s each on 16 vCPUs (AMD EPYC, Intel Xeon).", "r²SCAN+rVV10 elastic bands of one step of the wall, in our DFT code, with starts or steps proposed by the learned potential PET-MAD (215 atoms): 4,223 s on 16 vCPUs (AMD EPYC).", "r²SCAN+rVV10 single points in our DFT code, with a search for lower electronic states, 2 runs (215 to 216 atoms): 1,004 to 1,499 s each on 16 vCPUs (AMD EPYC, Intel Xeon).", "r²SCAN relaxation of the unit cell in our DFT code, with starts or steps proposed by the learned potential PET-MAD, and its Berry phases (12 atoms): 61 s on 8 vCPUs (AMD EPYC).", "r²SCAN single points in our DFT code, with a search for lower electronic states, 2 runs (215 to 216 atoms): 987 to 1,165 s each on 16 vCPUs (AMD EPYC).", "PBEsol relaxation of the unit cell in our DFT code, with starts or steps proposed by the learned potential PET-MAD, and its Berry phases (12 atoms): 62 s on 8 vCPUs (AMD EPYC).", "PBEsol single points in our DFT code, with a search for lower electronic states, 2 runs (215 to 216 atoms): 329 to 1,167 s each on 16 vCPUs (Intel Xeon).", "LDA relaxation of the unit cell in our DFT code, with starts or steps proposed by the learned potential PET-MAD, and its Berry phases (12 atoms): 55 s on 8 vCPUs (AMD EPYC).", "LDA single points in our DFT code, with a search for lower electronic states, 2 runs (215 to 216 atoms): 239 to 1,150 s each on 16 vCPUs (AMD EPYC, Intel Xeon).", "HSE06 relaxation of the unit cell in our DFT code, with starts or steps proposed by the learned potential PET-MAD (12 atoms): 60 s on 8 vCPUs (AMD EPYC).", "HSE06 single points in our DFT code, with a search for lower electronic states (216 atoms): 147 s on one H200.", "HSE06 single points in our DFT code, with a search for lower electronic states (215 atoms): 5,317 s on 32 vCPUs (AMD EPYC)."]}